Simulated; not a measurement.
{"formula": "Y6NiSi2S14", "space_group": "P3", "property": "band gap and magnetic moments under pressure", "method": {"name": "r²SCAN, from cells of slightly less and more volume with the shape and atoms relaxed, at 0 K", "program": "dft", "known_error": "In our tests of r²SCAN on nine mostly stiff crystals without moments, the gap's dE/d ln V was on average 1.0 eV from the measured one and its dE/dP 7 meV per GPa, though a soft crystal's error per GPa can be many times that, and those tests say nothing of a magnet's slopes."}, "notes": ["The remaining notes are on the crystal's structure and ground state.", "r²SCAN can choose the wrong magnetic order, or give one to a crystal that really has none."], "caution": "The crystal's structure or ground state is in some doubt; see the notes after the results.", "values": {"gap_slope_with_pressure_meV_per_GPa": null, "gap_slope_with_log_volume_eV": null, "least_direct_gap_slope_with_log_volume_eV": null, "log_moment_slope_with_log_volume": null, "hydrostatic_bulk_modulus_GPa": null}, "structure": {"cell": {"a": 9.803, "c": 5.69}, "sites": [["Y", "3d", 0.1309, 0.3555, 0], ["Y", "3d", 0.3572, 0.2266, 0.4992], ["Ni", "1a", 0, 0, 0.2883], ["Si", "1b", "1/3", "2/3", 0.41], ["Si", "1c", "2/3", "1/3", 0.9167], ["S", "1b", "1/3", "2/3", 0.7787], ["S", "1c", "2/3", "1/3", 0.285], ["S", "3d", 0.0898, 0.2456, 0.5212], ["S", "3d", 0.1052, 0.5818, 0.2625], ["S", "3d", 0.2426, 0.1508, 0.0491], ["S", "3d", 0.5222, 0.1053, 0.769]], "relaxed_in": "r²SCAN", "starting_structure": "a guess, made by putting other elements into another crystal's structure, and relaxing or resizing it with learned potentials"}, "ground_state": {"method": "r²SCAN", "program": "dft", "energy_above_hull_meV_per_atom": 0, "band_gap_eV": 1.66, "magnetic_order": "ferromagnetic", "kind_of_order_is_decided_in_this_method": false}, "notes_on_the_results": {"notes": ["Under pressure the cell's shape doesn't follow smoothly, so the numbers that follow may be far off, and don't count as results. With 2% less and more volume (steps of 0.02 in ln V), and the shape and atoms relaxed, in the same magnetic order, the pressure changes by +1.50 and −1.31 GPa, which is a bulk modulus of 70.2 GPa. Each 1% of volume changes a by 0.23% and c by 0.53%. The r²SCAN gap changes by −23 meV when squeezed and by +22 meV when stretched, so dE/d ln V is 1.11 eV and dE/dP is −15.8 meV per GPa. The least direct gap changes by −21 meV when squeezed and by +21 meV when stretched, so its dE/d ln V is 1.05 eV and its dE/dP is −15.0 meV per GPa. The integral of the spin density's size, which is 0.10 μB per atom, changes by +0.05% when squeezed and by −0.06% when stretched, so d ln m/d ln V is −0.03. The net moment doesn't change.", "The remaining notes are on the crystal's structure and ground state.", "The magnetic order is undecided, since the lowest states are too close to rank with confidence.", "The gap depends on the order: in r²SCAN and on the same k-points, another state, with opposed spins and no net moment, has a gap that is 0.06 eV wider.", "Without a U, the gap in r²SCAN of a compound with moments on an open d shell can be several times too narrow."]}, "run_times": {"this_property": ["r²SCAN relaxation in a fixed cell, 7 runs (23 atoms, 112 k-points, spin-polarised): from 48 s (3 steps) to 92 s (5 steps) on 16 vCPUs (AMD EPYC), summing to 7.8 min.", "r²SCAN single point with band energies, 3 runs (23 atoms, 112 k-points, bands at 31 k-points, spin-polarised): 35 to 45 s each on 16 vCPUs (AMD EPYC), summing to 2.0 min.", "Together these used 2.6 vCPU-hours."]}}